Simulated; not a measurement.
{"formula": "ScS", "space_group": "Fm-3m", "property": "phonon spectrum", "method": {"name": "harmonic phonons by finite displacements in r²SCAN", "program": "The DFT code for the forces and phonopy 4.13 for the interpolation, with our own scripts for the force constants and sums", "known_error": "In our tests on crystals that r²SCAN makes metals without moments, the entropy at 298 K was typically 2% from the measured one and at worst 13% too low (13 crystals), the highest optical frequency at Γ, without any longitudinal shift, typically 4% and at worst 14% (14), and the zone's boundary wasn't tested."}, "notes": ["The force constants are from frozen waves at 8 distinct wavevectors, on a superlattice that is at least 14 Å across.", "The electrons are smeared by 0.15 eV, which weakens any anomaly that comes from the Fermi surface.", "The sums over the modes are given whether or not the crystal survives to each temperature, and leave out anharmonicity, thermal expansion and the electrons' part.", "The k-points can move a metal's low modes far: in our tests a denser mesh raised one by half in one metal, and made a large imaginary one real in another.", "An instability that the Fermi surface causes between the calculated wavevectors could be missed, as could a weak one to a uniform strain.", "The Debye temperature is that of a Debye spectrum with the same mean frequency, and can lie far from the usual one, which rests on the sound waves.", "The dispersion's lines are in the reciprocal axes of the conventional cell, and run from Γ up to the wave that doubles the primitive cell. A point with * is interpolated, which is least sure for the lowest branches, and can make a real mode imaginary.", "The remaining notes are on the crystal's structure and ground state.", "A real form can lie above another if it is made at high pressure or temperature. DFT can also misrank two forms, as r²SCAN puts rutile above anatase, and hcp Co above bcc."], "caution": "The crystal's structure or ground state is in some doubt; see the notes after the results.", "values": {"has_imaginary_modes": false, "highest_frequency_cm-1": 332, "optical_frequencies_at_gamma_cm-1": [315, 315, 315], "frequencies_at_zone_boundary_cm-1": {"L": [64, 182, 182, 278, 278, 321], "X": [121, 121, 133, 316, 316, 332]}, "dispersion_cm-1": {"(ζ, 0, 0)": {"ζ = 0": [0, 0, 0, 315, 315, 315], "ζ = 1/4*": [54, 54, 126, 307, 318, 318], "ζ = 1/2": [96, 96, 172, 295, 317, 317], "ζ = 3/4*": [122, 122, 137, 316, 316, 322], "ζ = 1": [121, 121, 133, 316, 316, 332]}, "(ζ, ζ, 0)": {"ζ = 0": [0, 0, 0, 315, 315, 315], "ζ = 1/4*": [82, 110, 146, 305, 309, 320], "ζ = 1/2": [126, 138, 170, 280, 305, 318], "ζ = 3/4*": [122, 144, 148, 305, 311, 325], "ζ = 1": [121, 121, 133, 316, 316, 332]}, "(ζ, ζ, ζ)": {"ζ = 0": [0, 0, 0, 315, 315, 315], "ζ = 1/8*": [65, 65, 99, 314, 314, 316], "ζ = 1/4": [123, 123, 158, 306, 306, 311], "ζ = 3/8*": [129, 166, 166, 288, 288, 314], "ζ = 1/2": [64, 182, 182, 278, 278, 321]}}, "density_of_states": {"bin_width_cm-1": 20, "percent_of_modes": [0, 0, 0, 1, 2, 5, 18, 15, 9, 0, 0, 0, 0, 0, 13, 30, 7]}, "mean_frequency_cm-1": 222, "mean_frequency_by_element_cm-1": {"Sc": 172, "S": 273}, "debye_temperature_of_the_mean_frequency_K": 427, "widest_gap_cm-1": 96, "branch_groups": [{"branches": 3, "range_cm-1": [0, 182], "kinetic_energy_percent": {"Sc": 81, "S": 19}}, {"branches": 3, "range_cm-1": [278, 332], "kinetic_energy_percent": {"S": 81, "Sc": 19}}], "zero_point_energy_meV_per_atom": 41.4, "vibrational_free_energy_meV_per_atom": {"50 K": 41, "100 K": 39, "200 K": 26, "298 K": 3, "600 K": -109, "1000 K": -316}, "vibrational_entropy_J_per_K_mol_atoms": {"50 K": 1.5, "100 K": 6.9, "200 K": 18.2, "298 K": 26.7, "600 K": 43.2, "1000 K": 55.7}, "isochoric_heat_capacity_J_per_K_mol_atoms": {"50 K": 4.2, "100 K": 12.1, "200 K": 19.9, "298 K": 22.4, "600 K": 24.3, "1000 K": 24.7}, "isochoric_specific_heat_at_298_K_J_per_g_K": 0.582, "mean_on_site_force_constant_N_per_m": {"Sc": 92, "S": 150}, "rms_displacement_along_one_axis_at_298_K_Å": {"Sc": 0.091, "S": 0.075}, "rms_displacement_along_one_axis_at_0_K_Å": {"Sc": 0.05, "S": 0.047}}, "structure": {"cell": {"a": 5.209}, "sites": [["Sc", "4a", 0, 0, 0], ["S", "4b", 0.5, 0.5, 0.5]], "relaxed_in": "r²SCAN", "starting_structure": "a calculated one from the Materials Project"}, "ground_state": {"method": "r²SCAN", "program": "dft", "energy_above_hull_meV_per_atom": 16, "magnetic_order": "none"}, "notes_on_the_results": {"notes": ["The zone's boundary is listed only where a wave doubles the cell. The softest mode there has 100% of its kinetic energy on Sc, and moves the atoms mostly along the wavevector. Sc moves furthest.", "The remaining notes are on the crystal's structure and ground state.", "The crystal lies 16 meV per atom above another structure of this formula, one built by analogy with a form of ScTe, in space group P6_3/mmc."]}, "run_times": {"this_property": ["r²SCAN single point (2 atoms, 20×20×20 k-mesh): 5 s on 4 vCPUs (Intel Xeon).", "r²SCAN single point, 11 runs: from 14 s (4 atoms, 4,000 k-points) to 49 s (8 atoms, 2,000 k-points) on 16 vCPUs, summing to 5.7 min.", "phonopy, phonon spectrum and thermal properties from given force constants (2 atoms): 1 s on 4 vCPUs (AMD EPYC).", "phonopy, phonon density of states from given force constants (2 atoms): 2 s on 4 vCPUs (AMD EPYC).", "phonopy, phonon dispersion from given force constants (2 atoms): 1 s on 4 vCPUs (AMD EPYC).", "Together these used 91 vCPU-minutes."]}}